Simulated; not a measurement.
{"formula": "Ba4SrAu5", "space_group": "P4/mmm", "property": "electric field gradients and quadrupole couplings", "method": {"name": "r²SCAN", "program": "dft", "known_error": "In our tests on 74 crystals, 83 quadrupole couplings of various elements lay typically 10% from the measured ones, and within 25% four times in five, though small ones can be far off."}, "notes": ["Spin–orbit coupling is left out, which can move the gradients at and beside Au. In our tests it moved some heavy elements' by next to nothing, and Bi's in Bi₂Se₃ by over half."], "caution": "Some of these results are doubtful; see the notes after them.", "values": {"sites": null}, "structure": {"cell": {"a": 3.955, "c": 19.712}, "sites": [["Ba", "2g", 0, 0, 0.1948], ["Ba", "2g", 0, 0, 0.3983], ["Sr", "1a", 0, 0, 0], ["Au", "1d", 0.5, 0.5, 0.5], ["Au", "2h", 0.5, 0.5, 0.0897], ["Au", "2h", 0.5, 0.5, 0.2968]], "relaxed_in": "r²SCAN", "starting_structure": "a calculated one from the Alexandria database"}, "ground_state": {"method": "r²SCAN", "program": "dft", "energy_above_hull_meV_per_atom": 35, "magnetic_order": "none"}, "notes_on_the_results": {"notes": ["The gradients are for atoms at rest. Vzz is the tensor's principal value of largest size, in 10²¹ V/m², and η its asymmetry. C_Q is the size of eQVzz/h, for ¹⁹⁷Au, which has spin 3/2 and Q = +547 mb (Stone, IAEA, INDC(NDS)-0833, 2021). A site's number counts its element's sites in the structure's order. None is given as a value, since a gradient at Au didn't settle.", "The gradient at Au1 didn't settle, since its Vzz of about +0.43 changes by 0.17 on a coarser mesh of k-points.", "At Au2, Vzz = −1.03 along c (towards a neighbouring Au) and η = 0, so ¹⁹⁷Au has C_Q = 13.6 MHz and its NQR line at 6.78 MHz.", "The gradient at Au3 didn't settle, since its Vzz of about +0.29 changes by 0.13 on a coarser mesh of k-points.", "By Löwdin's projections, Au2's d orbitals hold 9.72 electrons, and dxy + dx²−y² − (dxz + dyz)/2 − dz² is 0.00, with z along the axis of Vzz. These counts move charge from anions to cations, so they compare only between sites with like neighbours, and to about 0.03 electron. A positive imbalance makes Vzz more positive, but uneven p orbitals, which aren't counted, often outweigh it.", "Vzz at other sites: Ba1 −1.71, Ba2 −0.86, Sr +3.67.", "At another element's site that isn't called unsure, a coarser mesh of k-points may change the gradient by up to a quarter, or by 0.04 × 10²¹ V/m² where it is small."]}, "run_times": {"this_property": ["r²SCAN single point with electric field gradients, 2 runs (10 atoms, 800 eV cutoff): 32 s (676 k-points) and 67 s (1,350 k-points) on 16 vCPUs (AMD EPYC).", "r²SCAN single point (10 atoms, 324 k-points): 35 s on 4 vCPUs (AMD EPYC).", "Together these used 29 vCPU-minutes."]}}